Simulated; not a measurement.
{"formula": "La2NiPdO6", "space_group": "R-3", "property": "magnetic ground state among collinear orders", "method": {"name": "r²SCAN+U (U = 2.4 eV on Ni)", "program": "dft", "known_error": "On oxides and halides with a U in our tests, it told rightly whether a magnet has a net moment or is an antiferromagnet in 158 of 184, missed measured ordered moments by 0.3 μB on average, and gave an order to 10 of 11 that really have none. Its competing phases and elements may have used one too. Put on one zero, their energies agreed within 0.13 meV per atom in nine of ten, but about one magnetic run in fifty ended in another state."}, "notes": ["The moments are spins alone, and a site's is that within a sphere whose radius is about 0.4 of its atom's shortest bond.", "In our tests on oxides of divalent Mn or Ni, the gap in r²SCAN with a U was mostly too narrow, by up to 1.8 eV."], "caution": "Some of these results are doubtful; see the notes after them.", "structure": {"cell": {"a": 5.651, "c": 13.242}, "sites": [["La", "6c", 0, 0, 0.25], ["Ni", "3a", 0, 0, 0], ["Pd", "3b", 0, 0, 0.5], ["O", "18f", 0.0033, 0.4247, 0.2502]], "relaxed_in": "r²SCAN+U (U = 2.4 eV on Ni)", "starting_structure": "a calculated one from the Open Quantum Materials Database"}, "values": {"magnetic_order": "antiferromagnetic", "kind_of_order_is_decided_in_this_method": true, "net_moment_μB_per_formula_unit": 0.0, "site_moments_μB": {"Ni": [1.61, -1.61]}, "list_of_orders": [{"order": "the ground state's order (spins opposed in 1/3 of the Ni–Ni pairs at 5.49 Å)", "energy_meV_per_magnetic_atom": -25}, {"order": "spins opposed in all of the Ni–Ni pairs at 5.49 Å", "energy_meV_per_magnetic_atom": -22}, {"order": "spins opposed in 2/3 of the Ni–Ni pairs at 5.49 Å", "energy_meV_per_magnetic_atom": -2.6}, {"order": "parallel spins", "energy_meV_per_magnetic_atom": 0}]}, "ground_state": {"method": "r²SCAN+U", "program": "dft", "energy_above_hull_meV_per_atom": 8}, "notes_on_the_results": {"notes": ["By their coarse meshes of k-points, the list's energies can be several meV off.", "The crystal lies 8 meV per atom above another structure of this formula, one from Alexandria in space group P2_1/c.", "Spins are opposed in 1/3 of the Ni–Ni pairs at 5.49 Å and in 2/3 at 5.65 Å. The spins form alternating (101) layers, 4.6 Å apart.", "This is the lowest state found from five collinear starts. The list's distances and energies, per Ni, are from rougher runs with fewer k-points, on the structure relaxed from parallel spins. With the two compared states relaxed and with the full k-points, this state lies 26 meV per Ni below parallel spins. The list leaves out the state without moments, which lies at +1628."]}}